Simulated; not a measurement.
{"formula": "NbPd9Cu2", "space_group": "P4/mmm", "property": "vacancy", "of": {"defect": "Pd vacancy", "site": ["Pd", "2e", 0, 0.5, 0.5], "charge": 0}, "method": {"name": "r²SCAN supercell, relaxed in a fixed cell", "program": "dft", "known_error": "In 25 pure metals the vacancy's energy was 0.3 eV from the measured one on average and up to 1.1 eV off; no alloy or metallic compound was checked, and of magnetic compounds only two oxides, whose O vacancies were 0.3 and 0.9 eV too high."}, "notes": ["It is in a supercell of 96 atoms that repeats every 11.0 Å.", "In the compound the chemical potential of Pd is at most its element's, and wherever it is lower, the vacancy costs less by as much.", "An element's sites are numbered in the order in which the structure lists them."], "values": {"formation_energy_with_its_atom_put_in_its_element_eV": 1.27, "the_same_with_no_atom_moved_eV": 1.4, "element_as": "fcc Pd (space group Fm-3m, ferromagnetic in r²SCAN, unlike the real metal; the moments lower that metal by about 10 meV per Pd atom)", "change_of_net_moment_muB": 0.0}, "structure": {"cell": {"a": 3.899, "c": 11.508}, "sites": [["Nb", "1a", 0, 0, 0], ["Pd", "1c", 0.5, 0.5, 0], ["Pd", "2e", 0, 0.5, 0.5], ["Pd", "2h", 0.5, 0.5, 0.3336], ["Pd", "4i", 0, 0.5, 0.1675], ["Cu", "2g", 0, 0, 0.3396]], "relaxed_in": "r²SCAN", "starting_structure": "a calculated one from the Alexandria database"}, "ground_state": {"method": "r²SCAN", "program": "dft", "energy_above_hull_meV_per_atom": 47, "magnetic_order": "none"}, "notes_on_the_results": {"notes": ["Of the sites that DFT relaxed, the cheapest is Pd2.", "Relaxing moves the nearest atoms: 4 Cu by 0.01 Å inwards; 8 Pd by 0.07 Å inwards on average.", "A learned potential (PET-OMat) gave DFT its first guesses, and found no other low minimum by pushing the atoms around this vacancy. Also relaxed: Pd3, 0.01 eV higher (its largest move is Pd's 0.11 Å); Pd1, 0.36 eV higher (its largest move is Pd's 0.08 Å); Pd4, 0.39 eV higher (its largest move is Pd's 0.15 Å). Part of that comparison is only on the relaxation's coarser k-points."]}, "run_times": {"this_property": ["The learned potential PET-OMat, relaxations of a supercell with a vacancy (95 atoms, 4 defect positions): 49 s on 16 vCPUs (Intel Xeon).", "r²SCAN relaxation in a fixed cell, 5 runs (3×3×3 k-mesh, 4 steps): from 56 s to 3.5 min (both of those: 95 atoms) on 16 vCPUs, summing to 9.3 min.", "r²SCAN single point, 14 runs (95 atoms): from 46 s (3×3×3 k-mesh) to 7.6 min (96 k-points) on 16 vCPUs, summing to 41 min.", "r²SCAN single point, 2 runs (12 atoms): 13 s (216 k-points) and 28 s (768 k-points) on 4 vCPUs (Intel Xeon).", "Together these used 14 vCPU-hours.", "Its runs, timed or not, include those on the perfect crystal, but not any shared ones behind its element's energy."]}}